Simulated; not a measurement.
{"formula": "Cs2SnTeSe2", "space_group": "C2/m", "property": "Bader charges", "method": {"name": "r²SCAN+rVV10, with Bader's analysis of the density", "program": "our DFT code", "known_error": "In our tests on over 100 crystals, our DFT code's and VASP's mean charges of an element differed by 0.01 e in the median, and by about 0.3 e at most, in perchlorates, where our DFT code's match a calculation with all the electrons."}, "notes": ["Sites are numbered by element in the order of the structure's list, and are given only where an element's atoms differ by 0.05 e or more.", "A Bader charge is not an oxidation state: in a salt it's usually smaller, and in an alloy it also counts how the atoms share the space.", "Our own script averages the atoms' charges, and gives any maximum of the density on a bond between two like atoms of a non-metal or metalloid to those atoms.", "The values leave out spin–orbit coupling.", "The remaining notes are on the crystal's structure and ground state.", "The gap in r²SCAN+rVV10 is typically 20 to 30% too narrow, by our tests."], "caution": "The crystal's structure or ground state is in some doubt; see the notes after the results.", "values": {"mean_charges_e": {"Cs": 0.8, "Sn": 1.13, "Te": -0.86, "Se": -0.93}, "charges_of_unlike_sites_e": {"Se1": -0.88, "Se2": -0.99}, "mean_basin_volumes_Å3": {"Cs": 41.8, "Sn": 22.9, "Te": 57.7, "Se": 45.1}}, "structure": {"cell": {"a": 15.171, "b": 7.649, "c": 10.713, "beta": 124.66}, "sites": [["Cs", "4i", 0.0955, 0, 0.3571], ["Cs", "4i", 0.3215, 0, 0.1978], ["Sn", "4i", 0.3814, 0, 0.8136], ["Te", "4i", 0.188, 0, 0.7678], ["Se", "4g", 0, 0.2486, 0], ["Se", "4i", 0.3875, 0, 0.5877]], "relaxed_in": "r²SCAN+rVV10", "starting_structure": "a calculated one, made by putting other elements into a structure from the Materials Project or the Crystallography Open Database and relaxing it with the learned potential PET-OMat"}, "ground_state": {"method": "r²SCAN+rVV10", "program": "our DFT code", "energy_above_hull_meV_per_atom": 14, "magnetic_order": "none"}, "notes_on_the_results": {"notes": ["The remaining notes are on the crystal's structure and ground state.", "The crystal lies 14 meV per atom above another structure of this formula, one from OQMD in space group C2/m too but with its atoms arranged differently."]}, "run_times": {"this_property": ["Our DFT code, r²SCAN+rVV10 single point with Bader charges (12 atoms, 96 k-points): 21 s on 16 vCPUs (Intel Xeon)."]}}